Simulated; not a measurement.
{"formula": "Tl2AuF8", "space_group": "C2/m", "property": "orbital make-up of the electronic states", "method": {"name": "r²SCAN, with Löwdin's projections of the states", "program": "our DFT code", "known_error": "In our tests on 61 crystals, our DFT code and VASP agreed within 0.05 eV on a centre and 1 point on a share nine times in ten, but another choice of orbitals often changes a share by 10 to 60% of itself, and typically moves a centre by 0.1 eV, or by 0.3 for an early metal's d and 0.7 for a metal's p."}, "notes": ["Our DFT code projects the states on free atoms' orbitals, made orthogonal by Löwdin's method, and our own script averages over energy, so counts and shares are approximate.", "A shell's centre is the mean energy of the middle 80% of its filled states, over all its element's atoms, and its marks are the means around their 10% and 90% points. Its count includes its share of the bonds, so a formally empty shell has one too.", "What a shell has below the lowest energy that is counted, as in the 2s bands of N, O and F, is left out, so its count can be short.", "Energies are from the valence-band top, and states are counted down to −12 eV, or −17 for Tl 6s. A shell may have gaps between its marks, so its centre is a mean and needn't be a level. Weight in a distant band can pull a mark far out, and the centre too.", "The shares of the highest filled and the lowest empty state are means over any states that are degenerate with them. Those within 0.3 eV can differ, since a flatter band nearby can outweigh that state.", "The rest of the states lies in shells that aren't named, such as most elements' outer s, or in no orbital, as between the atoms. Most metals' empty p shells aren't projected on, so their neighbours' counts and shares take in part of that weight.", "These states are calculated without spin–orbit coupling, which would split Au 5d and Tl 6p, and could mix or swap the make-up of the band edges.", "The remaining notes are on the crystal's structure and ground state.", "With spin–orbit coupling a gap in r²SCAN is usually too narrow, so it needn't be nearer the real one than the gap without.", "r²SCAN can choose the wrong magnetic order, or give one to a crystal that really has none."], "caution": "The crystal's structure or ground state is in some doubt; see the notes after the results.", "structure": {"cell": {"a": 7.222, "b": 10.857, "c": 4.073, "beta": 101.12}, "sites": [["Tl", "4g", 0, 0.3346, 0], ["Au", "2a", 0, 0, 0], ["F", "4h", 0, 0.267, 0.5], ["F", "4i", 0.3784, 0, 0.7185], ["F", "8j", 0.187, 0.1484, 0.0784]], "relaxed_in": "r²SCAN", "starting_structure": "a calculated one from the Alexandria database"}, "values": {"filled_shells": {"Tl 6s": {"electrons_per_atom": 0.6, "centre_eV": -6.73, "lower_mark_eV": -7.6, "upper_mark_eV": -4.6}, "Tl 6p": {"electrons_per_atom": 0.5, "centre_eV": -4.7, "lower_mark_eV": -6.2, "upper_mark_eV": -3.2}, "Au 5d": {"electrons_per_atom": 9.1, "centre_eV": -2.64, "lower_mark_eV": -5.8, "upper_mark_eV": -1.3}, "F 2p": {"electrons_per_atom": 5.6, "centre_eV": -3.85, "lower_mark_eV": -6.3, "upper_mark_eV": -2.4}}, "shares_within_0.3_eV_of_the_valence_band_top_percent": {"Au 5d": 51, "F 2p": 43, "Tl 6p": 1, "Tl 6s": 1, "the rest": 4}, "shares_within_0.3_eV_of_the_conduction_band_bottom_percent": {"Tl 6s": 56, "F 2p": 21, "Au 5d": 3, "Tl 6p": 2, "the rest": 19}, "shares_of_the_highest_filled_state_percent": {"Au 5d": 50, "F 2p": 45, "Tl 6s": 1, "Tl 6p": 1, "the rest": 3}, "shares_of_the_lowest_empty_state_percent": {"Tl 6s": 57, "F 2p": 19, "Au 5d": 3, "the rest": 21}}, "ground_state": {"method": "r²SCAN", "program": "our DFT code", "energy_above_hull_meV_per_atom": 59, "magnetic_order": "antiferromagnetic"}, "notes_on_the_results": {"notes": ["The remaining notes are on the crystal's structure and ground state.", "Without a U, the gap in r²SCAN of a compound with moments on an open d shell can be several times too narrow."]}, "run_times": {"this_property": ["Our DFT code, r²SCAN single point with density of states (22 atoms, 5×5×5 k-mesh, 810-point k-mesh for the density of states, spin-polarised): 2.6 min on 16 vCPUs (Intel Xeon)."]}}